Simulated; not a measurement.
{"formula": "RbPb2BiO4", "space_group": "C2", "property": "relaxed structure and formation energy", "method": {"name": "r²SCAN", "program": "dft", "known_error": "On oxides and halides in our tests, it missed measured formation enthalpies by 0.07 eV per atom and volumes by 1% on average. Its competing phases and elements may have used any of our builds. Put on one zero, their energies agreed within 0.13 meV per atom in nine of ten, but about one magnetic run in fifty ended in another state."}, "notes": ["A learned potential took the relaxation's first steps, and DFT finished it. No distortion of lower symmetry was looked for, except any that an order of spins or orbitals brings, so the crystal may be unstable against one.", "The values with spin–orbit coupling rest on a further run, with no atom moved. All the others leave it out. In our tests on four compounds of Pb, formation energies lay 0.12 eV per atom below measured enthalpies on average without the coupling, and 0.03 below with it.", "The hull is built from a list of measured and predicted phases of these elements, in the same method. Most of those were relaxed by a learned potential and then loosely by DFT, which in a few left the potential's cell as it was.", "Without spin–orbit coupling, which lowers free atoms of Tl, Pb, Bi and Po, the cohesive energy is too high.", "A label such as Pb1 counts that element's sites, in the structure's order.", "The formation energy is relative to bcc Rb, fcc Pb, rhombohedral Bi and O₂ molecules.", "Our list of phases has no other structure of this formula, so none was compared."], "values": {"formation_energy_eV_per_atom": -1.323, "energy_above_hull_meV_per_atom": 33, "cohesive_energy_eV_per_atom": 3.83, "band_gap_eV": 2.4, "gap_is_direct": true, "least_direct_gap_eV": 2.4, "density_g_per_cm3": 7.65, "volume_Å3_per_atom": 20.98, "magnetic_order": "none", "formation_energy_with_spin_orbit_eV_per_atom": -1.22, "band_gap_with_spin_orbit_eV": 2.31, "least_direct_gap_with_spin_orbit_eV": 2.31, "dimensions_of_bonding": 3, "is_polar": true, "nearest_neighbours_Å": {"Bi–O": 2.04, "Pb–O": 2.13, "Rb–O": 2.76}, "neighbours": {"Rb": "6 O at 2.76 to 3.33 Å", "Pb1": "5 O (3 at 2.27 to 2.34 and 2 at 2.74 to 2.83 Å)", "Pb2": "3 O (1 at 2.13, 1 at 2.26 and 1 at 2.33 Å) [PbO₃ trigonal pyramid]", "Bi": "4 O at 2.04 to 2.36 Å [BiO₄, all to one side, with angles of 76 to 154°]", "O1": "2 Bi at 2.13 and 2.36 Å, 1 Pb at 2.33 Å and 1 Rb at 2.87 Å", "O2": "2 Pb at 2.26 and 2.34 Å, 1 Bi at 2.33 Å and 1 Rb at 3.27 Å", "O3": "1 Bi at 2.04 Å, 2 Pb at 2.32 and 2.74 Å and 2 Rb at 2.76 and 3.33 Å", "O4": "3 Pb (1 at 2.13, 1 at 2.27 and 1 at 2.83 Å, the nearest two 115° apart) and 2 Rb at 2.79 and 3.03 Å"}, "shortest_distances_of_other_pairs_Å": {"Pb–Bi": 3.46, "Bi–Bi": 3.5, "Pb–Pb": 3.64, "Rb–Rb": 3.66, "Rb–Pb": 3.76, "Rb–Bi": 3.89}, "lowest_mixture_of_other_formulas": [{"formula": "PbO", "space_group": "P4/nmm", "share_of_atoms": 0.5, "formation_energy_eV_per_atom": -1.248, "structure_is_from": "the Materials Project"}, {"formula": "RbBiO2", "space_group": "C2/c", "share_of_atoms": 0.5, "formation_energy_eV_per_atom": -1.465, "structure_is_from": "the Materials Project"}], "energy_above_that_mixture_meV_per_atom": 33}, "structure": {"cell": {"a": 9.943, "b": 12.243, "c": 7.415, "beta": 131.96}, "sites": [["Rb", "4c", 0.0143, 0, 0.2593], ["Pb", "4c", 0.0133, 0.5491, 0.7569], ["Pb", "4c", 0.2413, 0.2585, 0.2913], ["Bi", "4c", 0.2331, 0.2494, 0.7507], ["O", "4c", 0.0523, 0.2287, 0.3678], ["O", "4c", 0.0616, 0.7345, 0.3019], ["O", "4c", 0.2178, 0.587, 0.1691], ["O", "4c", 0.2321, 0.5899, 0.7489]], "relaxed_in": "r²SCAN", "before_relaxation": {"source": "a calculated one from the Alexandria database", "space_group": "C2", "cell": {"a": 10.151, "b": 12.528, "c": 7.573, "beta": 132.01}, "sites": [["Rb", "4c", 0.0153, 0, 0.2593], ["Pb", "4c", 0.0157, 0.5493, 0.7587], ["Pb", "4c", 0.2419, 0.2544, 0.2982], ["Bi", "4c", 0.2326, 0.2431, 0.7512], ["O", "4c", 0.0522, 0.2261, 0.3685], ["O", "4c", 0.0617, 0.7334, 0.2964], ["O", "4c", 0.2198, 0.5809, 0.1713], ["O", "4c", 0.2308, 0.5875, 0.7451]]}}, "notes_on_the_results": {"notes": ["Through its 5 O, Pb1 shares edges with 3 Pb and 1 Bi, and corners with 1 Pb (Pb–O–Pb 115°) and 1 Bi. Through its 3 O, Pb2 shares edges with 1 Pb and 1 Bi, and corners with 1 Pb (Pb–O–Pb 115°) and 1 Bi. Through its 4 O, Bi shares edges with 2 Pb and 1 Bi, and corners with 2 Pb. That count leaves out Rb.", "No moments survive from a start with parallel spins.", "The band gap is direct, at Γ.", "Without spin–orbit coupling, a wide gap in r²SCAN of an oxide of Bi is typically within about 10% of the measured edge of absorption."]}, "run_times": {"relaxation_and_ground_state": ["The learned potential PET-MAD, first guess at the structure, which DFT may not use (16 atoms): 12 s on 4 vCPUs (Intel Xeon).", "r²SCAN single point, 2 runs (16 atoms): 9 s (16 k-points) and 30 s (3×3×3 k-mesh, spin-polarised) on 4 vCPUs (Intel Xeon).", "r²SCAN single point (16 atoms, 5×5×5 k-mesh): 8 s on 16 vCPUs (AMD EPYC).", "r²SCAN relaxation (16 atoms, 3×3×3 k-mesh, 7 steps): 12 s on 16 vCPUs (Intel Xeon).", "r²SCAN single point with band energies (16 atoms, 3×3×3 k-mesh, bands at 82 k-points): 24 s on 16 vCPUs (Intel Xeon).", "r²SCAN single point with band energies (16 atoms, 3×3×3 k-mesh, bands at 19 k-points): 22 s on 4 vCPUs (Intel Xeon).", "r²SCAN+SOC single point with band energies (16 atoms, 16 k-points, bands at 9 k-points): 16 s on 16 vCPUs (Intel Xeon).", "Together these used 21 vCPU-minutes."]}}